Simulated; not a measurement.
{"formula": "Ba3RuO6", "space_group": "P2_1/c", "property": "phonon spectrum", "method": {"name": "harmonic phonons by finite displacements in r²SCAN", "program": "Our DFT code for the forces and phonopy 4.13 for the interpolation, with our own scripts for the force constants and sums", "known_error": "In our tests of r²SCAN, 11 of 136 crystals with a measured structure had an imaginary mode, and in 7 crystals whose lowest mode was at 20i to 73i cm⁻¹, VASP's lay within 9 cm⁻¹ of it."}, "notes": ["The force constants are from frozen waves at 8 distinct wavevectors, on a superlattice that is at least 12 Å across. The softest waves were calculated again with more k-points.", "The zone's boundary is listed only where a wave doubles the cell.", "The dispersion's lines are in the reciprocal axes of the conventional cell, and run from Γ up to the wave that doubles the primitive cell. A point with * is interpolated, which is least sure for the lowest branches, and can make a real mode imaginary. Without the LO–TO splitting, its longitudinal modes may be too low at ζ = 0, and any interpolated point is less sure.", "A negative frequency is an imaginary one.", "Wavevectors q are in the reciprocal axes of the conventional cell.", "The remaining notes are on the crystal's structure and ground state.", "r²SCAN can choose the wrong magnetic order, or give one to a crystal that really has none."], "caution": "Some of these results are doubtful; see the notes after them.", "structure": {"cell": {"a": 6.272, "b": 6.115, "c": 10.46, "beta": 123.67}, "sites": [["Ba", "2a", 0, 0, 0], ["Ba", "4e", 0.2732, 0.0251, 0.7568], ["Ru", "2d", 0.5, 0, 0.5], ["O", "4e", 0.2069, 0.0136, 0.294], ["O", "4e", 0.324, 0.7034, 0.0553], ["O", "4e", 0.3666, 0.2403, 0.553]], "relaxed_in": "r²SCAN", "starting_structure": "a calculated one from the Alexandria database"}, "values": {"has_imaginary_modes": true, "most_imaginary_frequency_cm-1": -33, "most_imaginary_at": "q = (0, 1/2, 1/2)", "highest_frequency_cm-1": 703, "optical_frequencies_at_gamma_cm-1": [40, 45, 53, 66, 69, 82, 87, 91, 93, 93, 102, 103, 105, 108, 115, 117, 118, 126, 134, 137, 139, 145, 157, 162, 167, 177, 199, 208, 231, 238, 260, 264, 285, 341, 344, 345, 353, 356, 363, 366, 372, 377, 387, 400, 404, 412, 459, 469, 485, 489, 496, 509, 517, 519, 568, 594, 703], "frequencies_at_zone_boundary_cm-1": {"q = (0, 1/2, 1/2)": [-33, -33, 58, 58, 58, 58, 70, 70, 73, 73, 88, 88, 107, 107, 113, 113, 124, 124, 129, 129, 139, 139, 142, 142, 154, 154, 160, 160, 178, 178, 231, 231, 254, 254, 277, 277, 346, 346, 351, 351, 360, 360, 363, 363, 396, 396, 397, 397, 410, 410, 456, 456, 517, 517, 533, 533, 546, 546, 660, 660], "q = (1/2, 0, 0)": [-8, 10, 35, 50, 61, 65, 66, 72, 73, 78, 82, 84, 87, 98, 116, 119, 120, 122, 131, 132, 132, 139, 139, 142, 145, 145, 159, 160, 175, 178, 210, 216, 253, 256, 269, 272, 336, 344, 344, 346, 350, 353, 365, 375, 377, 388, 402, 409, 413, 430, 446, 469, 510, 520, 538, 542, 544, 565, 655, 656], "q = (0, 0, 1/2)": [22, 22, 32, 32, 70, 70, 76, 76, 80, 80, 90, 90, 93, 93, 103, 103, 113, 113, 117, 117, 133, 133, 138, 138, 150, 150, 161, 161, 184, 184, 220, 220, 250, 250, 274, 274, 342, 342, 360, 360, 366, 366, 366, 366, 377, 377, 402, 402, 427, 427, 465, 465, 490, 490, 519, 519, 535, 535, 677, 677], "q = (1/2, 1/2, 0)": [32, 32, 48, 48, 65, 65, 70, 70, 71, 71, 77, 77, 93, 93, 100, 100, 117, 117, 126, 126, 135, 135, 152, 152, 155, 155, 163, 163, 182, 182, 229, 229, 247, 247, 266, 266, 341, 341, 353, 353, 360, 360, 380, 380, 390, 390, 414, 414, 458, 458, 488, 488, 514, 514, 525, 525, 541, 541, 610, 610], "q = (0, 1/2, 0)": [36, 36, 42, 42, 55, 55, 65, 65, 75, 75, 90, 90, 96, 96, 109, 109, 123, 123, 136, 136, 142, 142, 149, 149, 149, 149, 155, 155, 179, 179, 231, 231, 255, 255, 273, 273, 344, 344, 351, 351, 361, 361, 377, 377, 379, 379, 399, 399, 431, 431, 472, 472, 519, 519, 528, 528, 532, 532, 652, 652], "q = (1/2, 0, 1/2)": [39, 39, 49, 49, 50, 50, 64, 64, 76, 76, 80, 80, 97, 97, 102, 102, 123, 123, 129, 129, 136, 136, 143, 143, 150, 150, 156, 156, 177, 177, 218, 218, 249, 249, 269, 269, 346, 346, 352, 352, 353, 353, 377, 377, 388, 388, 405, 405, 411, 411, 485, 485, 517, 517, 525, 525, 545, 545, 651, 651], "q = (1/2, 1/2, 1/2)": [49, 49, 50, 50, 64, 64, 68, 68, 73, 73, 80, 80, 83, 83, 94, 94, 102, 102, 118, 118, 145, 145, 153, 153, 158, 158, 165, 165, 183, 183, 226, 226, 249, 249, 264, 264, 340, 340, 360, 360, 366, 366, 366, 366, 403, 403, 408, 408, 466, 466, 491, 491, 517, 517, 519, 519, 548, 548, 594, 594]}, "dispersion_cm-1": {"(ζ, 0, 0)": {"ζ = 0": [0, 0, 0, 40, 45, 53, 66, 69, 82, 87, 91, 93, 93, 102, 103, 105, 108, 115, 117, 118, 126, 134, 137, 139, 145, 157, 162, 167, 177, 199, 208, 231, 238, 260, 264, 285, 341, 344, 345, 353, 356, 363, 366, 372, 377, 387, 400, 404, 412, 459, 469, 485, 489, 496, 509, 517, 519, 568, 594, 703], "ζ = 1/4*": [18, 33, 34, 39, 59, 68, 70, 71, 75, 79, 84, 87, 92, 102, 109, 112, 112, 116, 119, 119, 130, 136, 137, 139, 145, 154, 162, 168, 176, 186, 210, 225, 247, 255, 266, 278, 341, 342, 343, 350, 356, 356, 361, 377, 385, 387, 392, 406, 410, 443, 457, 500, 507, 507, 522, 528, 529, 533, 636, 686], "ζ = 1/2": [-8, 10, 35, 50, 61, 65, 66, 72, 73, 78, 82, 84, 87, 98, 116, 119, 120, 122, 131, 132, 132, 139, 139, 142, 145, 145, 159, 160, 175, 178, 210, 216, 253, 256, 269, 272, 336, 344, 344, 346, 350, 353, 365, 375, 377, 388, 402, 409, 413, 430, 446, 469, 510, 520, 538, 542, 544, 565, 655, 656]}, "(0, ζ, 0)": {"ζ = 0": [0, 0, 0, 40, 45, 53, 66, 69, 82, 87, 91, 93, 93, 102, 103, 105, 108, 115, 117, 118, 126, 134, 137, 139, 145, 157, 162, 167, 177, 199, 208, 231, 238, 260, 264, 285, 341, 344, 345, 353, 356, 363, 366, 372, 377, 387, 400, 404, 412, 459, 469, 485, 489, 496, 509, 517, 519, 568, 594, 703], "ζ = 1/4*": [21, 28, 39, 42, 52, 60, 62, 74, 78, 82, 85, 89, 96, 100, 100, 107, 115, 117, 122, 129, 137, 138, 140, 144, 149, 154, 159, 163, 175, 190, 219, 234, 247, 259, 265, 280, 341, 345, 347, 351, 358, 362, 368, 373, 384, 386, 392, 410, 415, 448, 469, 479, 501, 514, 518, 520, 525, 556, 609, 690], "ζ = 1/2": [36, 36, 42, 42, 55, 55, 65, 65, 75, 75, 90, 90, 96, 96, 109, 109, 123, 123, 136, 136, 142, 142, 149, 149, 149, 149, 155, 155, 179, 179, 231, 231, 255, 255, 273, 273, 344, 344, 351, 351, 361, 361, 377, 377, 379, 379, 399, 399, 431, 431, 472, 472, 519, 519, 528, 528, 532, 532, 652, 652]}, "(0, 0, ζ)": {"ζ = 0": [0, 0, 0, 40, 45, 53, 66, 69, 82, 87, 91, 93, 93, 102, 103, 105, 108, 115, 117, 118, 126, 134, 137, 139, 145, 157, 162, 167, 177, 199, 208, 231, 238, 260, 264, 285, 341, 344, 345, 353, 356, 363, 366, 372, 377, 387, 400, 404, 412, 459, 469, 485, 489, 496, 509, 517, 519, 568, 594, 703], "ζ = 1/4*": [14, 16, 34, 37, 47, 62, 65, 80, 81, 85, 89, 92, 93, 99, 100, 108, 108, 113, 117, 118, 129, 135, 137, 138, 146, 158, 158, 165, 178, 193, 212, 228, 242, 257, 267, 282, 341, 344, 349, 356, 362, 364, 366, 370, 376, 393, 394, 404, 409, 451, 462, 479, 489, 494, 514, 526, 527, 535, 636, 697], "ζ = 1/2": [22, 22, 32, 32, 70, 70, 76, 76, 80, 80, 90, 90, 93, 93, 103, 103, 113, 113, 117, 117, 133, 133, 138, 138, 150, 150, 161, 161, 184, 184, 220, 220, 250, 250, 274, 274, 342, 342, 360, 360, 366, 366, 366, 366, 377, 377, 402, 402, 427, 427, 465, 465, 490, 490, 519, 519, 535, 535, 677, 677]}}, "density_of_states": {"bin_width_cm-1": 40, "percent_of_modes": [3, 13, 13, 15, 5, 3, 7, 0, 9, 9, 5, 3, 5, 6, 0, 1, 2, 0], "percent_imaginary": 0.4}, "mean_frequency_cm-1": null, "zero_point_energy_meV_per_atom": null, "vibrational_entropy_J_per_K_mol_atoms": null, "isochoric_heat_capacity_J_per_K_mol_atoms": null}, "ground_state": {"method": "r²SCAN", "program": "our DFT code", "energy_above_hull_meV_per_atom": 57, "magnetic_order": "antiferromagnetic"}, "notes_on_the_results": {"notes": ["With so small a gap the electrons are smeared by 0.15 eV, as a metal's are, which can put some of them across it.", "The band gap in r²SCAN is too small for Born charges, so the LO–TO splitting is left out near Γ, and the top of each band of modes may be too low. So may the highest frequency, and any gap between the bands may be too wide or not be real.", "There are imaginary modes at 2 of the 8 wavevectors that were calculated. The lowest calculated mode is 33i cm⁻¹ at q = (0, 1/2, 1/2). It has 71% of its kinetic energy on Ba and 29% on O. O moves furthest. So the crystal would distort at 0 K, unless zero-point motion prevents it. Heat can make such a structure stable, which harmonic phonons can't show.", "The sums over the modes don't count as values, since they need every mode to be real. With every imaginary mode, which is 0.4% of all, taken as a real one of the same size, the sums over the zone give a mean frequency of 256 cm⁻¹, a zero-point energy of 47.5 meV per atom, and at 298 K an entropy of 29.0 and a heat capacity of 21.3 J/(K·mol of atoms). The lowest gap in the spectrum runs from 199 to 208 cm⁻¹.", "The forces are those of its calculated antiferromagnetic order at 0 K.", "The remaining notes are on the crystal's structure and ground state.", "Without a U, the gap in r²SCAN of a compound with moments on an open d shell can be several times too narrow.", "The ground state leaves out spin–orbit coupling, which is strong on Ru, and can change or remove the moments, and with them the order and any gap."]}, "run_times": {"this_property": ["Our DFT code, r²SCAN single point, 223 runs (spin-polarised): from 60 s (40 atoms, 72 k-points) to 6.8 min (80 atoms, 64 k-points) on 16 vCPUs, summing to 12 h.", "phonopy, phonon spectrum and thermal properties from given force constants (20 atoms): 3 s on 4 vCPUs (Intel Xeon).", "phonopy, phonon density of states from given force constants (20 atoms): 2 s on 4 vCPUs (Intel Xeon).", "phonopy, phonon dispersion from given force constants (20 atoms): 1 s on 4 vCPUs (Intel Xeon).", "Together these used 196 vCPU-hours."]}}